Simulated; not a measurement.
{"formula": "NaIn5Br6", "space_group": "C2/m", "property": "electric field gradients and quadrupole couplings", "method": {"name": "r²SCAN+rVV10", "program": "dft", "known_error": "In our tests on 74 crystals, 83 quadrupole couplings of various elements lay typically 10% from the measured ones, and within 25% four times in five, though small ones can be far off."}, "notes": ["The gradients are for atoms at rest. Vzz is the tensor's principal value of largest size. A coupling is the size of eQVzz/h, for the isotope's tabulated quadrupole moment Q (Stone, IAEA, INDC(NDS)-0833, 2021). A site's number counts its element's sites in the structure's order.", "Spin–orbit coupling is left out, which can move the gradients at and beside In. In our tests it moved some heavy elements' by next to nothing, and Bi's in Bi₂Se₃ by over half.", "The remaining notes are on the crystal's structure and ground state.", "The gap of a halide in r²SCAN+rVV10 is typically 25 to 35% too narrow, by our tests."], "caution": "The crystal's structure or ground state is in some doubt; see the notes after the results.", "values": {"sites": {"Na": {"Vzz_1e21_V_per_m2": 0.9, "asymmetry": 0.3, "isotope": "23Na", "quadrupole_coupling_size_MHz": 2.26, "highest_NQR_line_MHz": 1.15}, "In1": {"Vzz_1e21_V_per_m2": 4.97, "asymmetry": 0.34, "isotope": "115In", "quadrupole_coupling_size_MHz": 92.8, "highest_NQR_line_MHz": 15.3}, "In2": {"Vzz_1e21_V_per_m2": -4.72, "asymmetry": 0.71, "isotope": "115In", "quadrupole_coupling_size_MHz": 88.1, "highest_NQR_line_MHz": 14.1}, "In3": {"Vzz_1e21_V_per_m2": -4.19, "asymmetry": 0.46, "isotope": "115In", "quadrupole_coupling_size_MHz": 78.2, "highest_NQR_line_MHz": 12.8}, "Br1": {"Vzz_1e21_V_per_m2": -3.24, "asymmetry": 0.49, "Vzz_axis": "towards a neighbouring Na", "isotope": "79Br", "quadrupole_coupling_size_MHz": 24.2, "highest_NQR_line_MHz": 12.6}, "Br2": {"Vzz_1e21_V_per_m2": -7.89, "asymmetry": 0.5, "Vzz_axis": "at 18° to its shortest bond (to Na)", "isotope": "79Br", "quadrupole_coupling_size_MHz": 58.9, "highest_NQR_line_MHz": 30.7}}}, "structure": {"cell": {"a": 8.271, "b": 11.753, "c": 7.918, "beta": 101.97}, "sites": [["Na", "2a", 0, 0, 0], ["In", "2d", 0, 0.5, 0.5], ["In", "4g", 0, 0.3561, 0], ["In", "4h", 0, 0.1981, 0.5], ["Br", "4i", 0.1916, 0, 0.6933], ["Br", "8j", 0.205, 0.1659, 0.2048]], "relaxed_in": "r²SCAN+rVV10", "starting_structure": "a calculated one from the Alexandria database"}, "ground_state": {"method": "r²SCAN+rVV10", "program": "dft", "energy_above_hull_meV_per_atom": 50, "magnetic_order": "none"}, "notes_on_the_results": {"notes": ["By Löwdin's projections, Br1's p orbital along the axis of Vzz holds 1.84 electrons, and the two across it 1.77 each on average; Br2's p orbital along the axis of Vzz holds 1.87 electrons, and the two across it 1.77 each on average. These counts move charge from anions to cations, so they compare only between sites with like neighbours, and to about 0.03 electron. In our tests an imbalance of under 0.2 electron followed the gradient poorly.", "The remaining notes are on the crystal's structure and ground state.", "The crystal's relaxation moved far from the starting structure."]}, "run_times": {"this_property": ["r²SCAN+rVV10 single point with electric field gradients (12 atoms, 135 k-points): 13 s on 16 vCPUs (Intel Xeon).", "r²SCAN+rVV10 single point (12 atoms, 135 k-points): 18 s on 16 vCPUs (Intel Xeon).", "Together these used 8.3 vCPU-minutes."]}}